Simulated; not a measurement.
{"formula": "Mg2SiO4", "space_group": "Pnma", "property": "the elastic constants, and the bulk, shear and Young's moduli", "method": {"name": "small strains, starting from the crystal as relaxed in RPBE", "program": "our DFT code", "run_in": "RPBE", "as_run": ["Our DFT code strained the relaxed crystal, in RPBE."], "in_general": "The cell is strained slightly along each independent direction, its atoms are relaxed, and the elastic constants are read from the stresses, in the ground state's own method and magnetic order. The moduli are Hill's means for a dense polycrystal at 0 K. They say how a perfect crystal gives at first, and nothing of when it yields or breaks. Our DFT code, VASP or ABINIT gives the forces and stresses, and our own scripts fit the constants to them. Outside our DFT code they also relax the atoms, and they correct VASP's stress for its cutoff."}, "notes": ["Our DFT code strained the relaxed crystal, in RPBE."], "structure": {"cell": {"a": 10.46, "b": 6.116, "c": 4.841}, "sites": [["Mg", "4a", 0, 0, 0], ["Mg", "4c", 0.222, 0.25, 0.4925], ["Si", "4c", 0.4067, 0.25, 0.9248], ["O", "4c", 0.0523, 0.25, 0.7227], ["O", "4c", 0.4085, 0.25, 0.2636], ["O", "8d", 0.1622, 0.5343, 0.2778]], "relaxed_in": "RPBE", "starting_structure": "a measured one from the Crystallography Open Database"}, "values": {"bulk_modulus_in_GPa": 109, "shear_modulus_in_GPa": 68, "Young's_modulus_in_GPa": 168}, "notes_on_the_results": {"notes": ["Elastic constants in GPa (atoms relaxed under strains of about 1%, x along a and y in the plane of a and b): C₁₁ = 171, C₁₂ = 61.7, C₁₃ = 52.9, C₂₂ = 201, C₂₃ = 56.1, C₃₃ = 280, C₄₄ = 68.5, C₅₅ = 64.8, C₆₆ = 53.5.", "A polycrystal, by Hill's mean: bulk modulus 109 GPa, shear modulus 67.8 GPa, Young's modulus 168 GPa, Poisson's ratio 0.24."]}, "run_times": {"this_calculation": ["Our DFT code, RPBE relaxation in a fixed cell for the elastic constants, 7 runs (28 atoms, 72 k-points): from 6 s (3 steps) to 26 s (6 steps) on 16 vCPUs (AMD EPYC), summing to 2.0 min."]}}